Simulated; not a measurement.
{"formula": "PdV2Se2S4", "space_group": "C2/m", "property": "band gap", "method": {"name": "HSE06, without phonons or spin–orbit coupling", "program": "dft", "known_error": "In our tests HSE06 closed several narrow gaps, of up to 0.3 eV, and an optical one of 0.75 eV. A zero can also be false where the real crystal has a lower symmetry."}, "notes": ["The calculation keeps the crystal's symmetry, so it could miss a gap that needs orbitals or charges to order, or atoms to pair."], "values": {"band_gap_eV": 0.0}, "structure": {"cell": {"a": 12.115, "b": 3.119, "c": 9.656, "beta": 114.44}, "sites": [["Pd", "2a", 0, 0, 0], ["V", "4i", 0.322, 0, 0.7046], ["Se", "4i", 0.0054, 0, 0.2563], ["S", "4i", 0.2096, 0, 0.1325], ["S", "4i", 0.3255, 0, 0.4505]], "relaxed_in": "r²SCAN+rVV10", "starting_structure": "a calculated one from the Open Quantum Materials Database"}, "ground_state": {"method": "r²SCAN+rVV10", "program": "dft", "energy_above_hull_meV_per_atom": 97, "band_gap_eV": 0.0, "magnetic_order": "none"}, "notes_on_the_results": {"notes": ["The valence and conduction bands overlap, by at least 0.58 eV."]}, "run_times": {"this_property": ["HSE06 single point with band energies (9 atoms, 108 k-points, bands at 12 k-points): 30 s on 16 vCPUs (AMD EPYC).", "HSE06 single point (9 atoms, 108 k-points): 28 s on 16 vCPUs (AMD EPYC).", "Together these used 15 vCPU-minutes."]}}